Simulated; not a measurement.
{"material": "amorphous SiO₂/largely crystalline HfO₂ with an oxide layer of Ag", "family": "dipole layers between amorphous silica and largely crystalline hafnia", "design": {"dopant": "Ag", "codopant": null, "share": 50}, "added_cations_1e14_per_cm2": {"Ag": 7.26}, "method": "Learned potentials made this structure. NEP89 quenched the two films, and PET-MAD relaxed them, and then, with every mass set to 25 u, melted the middle of the stack at 5000 K, held it at 3200 K for 4.5 ps, cooled it to 1400 K in 9 ps and then to 100 K, and relaxed it. r²SCAN at 500 eV (PAW, Γ point, dipole correction) then relaxed it for up to 12 steps, towards 0.12 eV/Å. Atoms tagged 0 stayed where the potentials put them, and those tagged 2 moved as one body. The undoped stacks' and crystalline oxides' values were calculated beforehand in the DFT code, with the same PAW files. A threshold shift is the vacuum step of a blank, which is the same stack with a layer of HfO₂, less this stack's.", "check_against_measurements": "This method missed its check: for six elements, differences between mean shifts were 0.32 V off, where 0.25 was allowed and predicting no change gives 0.44. That supports a large change's direction, and not its size. The other quantities are unchecked. No measured shift was compared for Ag.", "limits": "There is no silicon channel, gate metal or fixed charge, and the layer was put at the interface by hand. The potentials have no explicit long-range electrostatics. PET-MAD's energies favour large dipoles more than r²SCAN's do, so it probably exaggerates differences between layers. The slab's free faces can set its gap. The melt's height is fixed by an assumed volume for each oxide, which the added thickness mostly repeats.", "note": "This is one small glass. Its step scatters from glass to glass by 0.6 to 1.2 V, depending on the layer, so only the mean of many is a prediction. A state's shares are as the DFT code divides it among the atoms, and another division would give other shares.", "zero_of_the_shifts": "The blank only adds HfO₂ to HfO₂, which should shift nothing, yet its vacuum step lies 0.26 ± 0.05 V from that of the stack with no layer, for an unknown cause. So the zero of these shifts is unsure by about that much, and those from the blank were mostly more negative than the measured ones.", "threshold_shift_of_all_cells_V": {"mean": -0.943, "standard_error": 0.082, "cells": 121, "mean_from_the_stack_with_no_layer": -0.669}, "r2SCAN": {"vacuum_step_hafnia_less_silica_eV": -1.643, "slab_gap_eV": 2.121, "highest_filled_state_shares": {"O": 0.4, "Si": 0.02, "Hf": 0.0, "Ag": 0.58}, "lowest_empty_state_shares": {"O": 0.38, "Si": 0.03, "Hf": 0.08, "Ag": 0.5}, "threshold_shift_V": 0.277, "largest_force_left_eV_per_angstrom": 0.12, "dopants": {"Ag": {"effective_coordination_number": 2.46, "oxygen_bond_angstrom": 2.233, "share_of_its_oxygens_on_Si": 0.79, "share_of_its_oxygens_on_Hf": 0.36}}, "Si_O_Si_bridges": 42, "oxygens_on_one_Si": 12, "O_O_bonds": 0}, "structure_from_the_learned_potentials": {"cell_angstrom": [10.5, 10.5, 29.0], "elements": "O O O O O Si Si O Si Si Si Si O O O O O O Si O O O Si O Si Si O Si Si O O O O O O Si O O O O Si O O O O Si Si Si O O O Si Si Si O O O O O O O Si O O O Si O O Si Si O O Hf O O O Hf Hf O O O O Hf O O Hf O O Hf O Hf O O O Hf O O O O O Hf Hf O O O O O O O Hf O O O O O O O Hf Hf Hf Hf O O O O O Hf O O Hf Hf O O Hf Hf O O Hf Hf O Hf Hf O O Ag Ag Ag Ag Ag Ag O O Ag O O Ag", "tags": "000111011101001011000011101100111010001100010100101011000010011110001111122112112121112111222211122221122222211211121122211122222212112112111221111111111111", "positions_angstrom": [[0.65, 7.372, 8.842], [7.923, 1.244, 9.071], [8.606, 9.774, 6.058], [2.551, 3.374, 12.92], [5.064, 10.14, 12.6], [7.835, 6.725, 10.318], [7.054, 9.508, 6.501], [6.723, 7.349, 11.292], [8.063, 2.809, 9.416], [5.293, 3.217, 11.004], [3.577, 5.791, 7.433], [4.375, 0.011, 14.063], [9.646, 9.429, 8.366], [1.666, 3.479, 5.506], [9.07, 7.788, 10.365], [0.365, 2.667, 7.604], [0.104, 3.941, 12.321], [3.113, 5.486, 11.529], [6.63, 6.561, 7.236], [2.725, 1.775, 7.128], [2.504, 6.864, 6.834], [7.392, 6.573, 8.681], [1.358, 3.031, 11.829], [1.11, 1.42, 11.637], [9.16, 9.56, 15.999], [6.426, 0.661, 8.809], [5.606, 0.164, 10.078], [9.058, 3.986, 11.745], [10.016, 9.482, 6.798], [9.395, 3.806, 5.734], [9.273, 3.009, 10.436], [8.461, 5.352, 11.044], [4.882, 1.423, 14.684], [0.58, 0.2, 6.615], [4.525, 1.897, 11.506], [1.262, 1.297, 7.618], [8.175, 3.65, 8.047], [7.003, 2.709, 5.807], [6.742, 3.102, 10.354], [4.405, 3.851, 9.845], [0.353, 3.848, 6.458], [1.536, 0.612, 9.046], [5.041, 6.431, 7.525], [3.063, 10.259, 10.902], [3.737, 4.37, 6.687], [5.019, 8.307, 16.135], [5.783, 1.675, 6.116], [3.136, 2.977, 6.122], [8.213, 3.393, 12.985], [4.432, 2.27, 5.389], [2.803, 10.299, 13.966], [7.929, 3.869, 6.46], [3.015, 4.608, 10.16], [1.537, 0.209, 10.604], [6.676, 9.743, 8.074], [6.801, 7.912, 6.331], [5.627, 1.62, 7.751], [6.175, 0.134, 5.675], [3.581, 7.57, 16.219], [0.434, 5.36, 7.074], [0.163, 8.031, 6.381], [10.248, 8.517, 9.572], [0.55, 9.42, 10.677], [5.144, 4.132, 12.354], [5.103, 9.321, 14.917], [0.928, 6.899, 7.287], [2.892, 5.455, 8.865], [7.207, 5.324, 6.349], [4.53, 0.31, 11.243], [3.61, 4.632, 12.85], [1.824, 3.542, 10.355], [3.862, 5.552, 14.112], [10.268, 2.524, 18.287], [1.533, 0.103, 21.598], [10.277, 8.208, 23.608], [6.864, 6.474, 19.929], [6.86, 7.669, 18.165], [3.28, 1.519, 22.081], [1.607, 8.981, 17.94], [8.418, 1.334, 18.052], [6.782, 0.149, 23.553], [10.274, 1.244, 19.89], [10.278, 6.768, 22.084], [1.508, 6.473, 17.96], [5.027, 3.797, 17.816], [8.572, 5.161, 19.465], [5.029, 7.882, 21.794], [3.375, 9.236, 19.675], [1.55, 10.348, 19.441], [8.445, 9.232, 17.528], [5.03, 9.356, 23.183], [8.54, 5.354, 21.598], [3.279, 0.15, 23.554], [8.526, 7.88, 21.796], [3.257, 2.528, 18.323], [3.305, 1.256, 19.92], [8.53, 3.76, 17.892], [6.776, 8.208, 23.611], [5.029, 2.634, 21.791], [6.781, 5.398, 23.553], [5.03, 4.105, 23.182], [1.501, 5.098, 19.47], [6.803, 9.226, 19.545], [10.282, 5.399, 23.558], [3.28, 5.4, 23.556], [3.28, 8.21, 23.609], [8.54, 0.102, 21.598], [1.532, 5.352, 21.599], [10.282, 0.148, 23.556], [10.389, 7.764, 18.091], [10.276, 3.921, 19.731], [8.53, 2.631, 21.796], [3.195, 6.456, 19.951], [10.237, 8.325, 16.068], [1.518, 3.69, 17.891], [1.529, 7.881, 21.797], [8.123, 9.581, 14.787], [3.204, 7.71, 18.279], [3.278, 6.77, 22.083], [6.777, 6.769, 22.084], [1.53, 9.355, 23.183], [5.037, 6.594, 18.231], [8.6, 6.609, 17.999], [1.581, 1.251, 17.997], [5.034, 0.106, 21.598], [10.281, 2.958, 23.605], [8.53, 9.354, 23.183], [6.778, 2.96, 23.607], [1.532, 2.631, 21.794], [1.532, 4.104, 23.183], [8.508, 10.392, 19.441], [3.282, 2.959, 23.608], [5.043, 9.079, 17.642], [5.027, 5.122, 19.531], [6.779, 1.521, 22.082], [10.309, 6.466, 19.904], [6.768, 3.98, 19.765], [8.533, 4.104, 23.183], [5.057, 10.378, 19.431], [6.747, 1.264, 19.956], [6.781, 2.591, 18.36], [10.281, 1.518, 22.081], [5.031, 5.355, 21.597], [5.058, 1.316, 17.988], [6.74, 0.639, 15.798], [4.566, 4.843, 15.982], [1.17, 0.514, 14.97], [9.089, 1.925, 14.414], [6.411, 2.593, 13.812], [1.783, 8.325, 15.012], [10.199, 9.225, 19.528], [6.372, 7.445, 16.188], [5.444, 6.751, 12.96], [9.861, 0.583, 16.016], [3.289, 3.947, 19.726], [7.503, 8.565, 12.985]]}, "structure_after_r2SCAN": {"cell_angstrom": [10.5, 10.5, 29.0], "elements": "O O O O O Si Si O Si Si Si Si O O O O O O Si O O O Si O Si Si O Si Si O O O O O O Si O O O O Si O O O O Si Si Si O O O Si Si Si O O O O O O O Si O O O Si O O Si Si O O Hf O O O Hf Hf O O O O Hf O O Hf O O Hf O Hf O O O Hf O O O O O Hf Hf O O O O O O O Hf O O O O O O O Hf Hf Hf Hf O O O O O Hf O O Hf Hf O O Hf Hf O O Hf Hf O Hf Hf O O Ag Ag Ag Ag Ag Ag O O Ag O O Ag", "tags": "000111011101001011000011101100111010001100010100101011000010011110001111122112112121112111222211122221122222211211121122211122222212112112111221111111111111", "positions_angstrom": [[0.65, 7.372, 8.842], [7.923, 1.244, 9.071], [8.606, 9.774, 6.058], [2.605, 3.336, 12.936], [5.142, 10.241, 12.604], [7.853, 6.708, 10.299], [7.054, 9.508, 6.501], [6.713, 7.276, 11.272], [8.099, 2.802, 9.413], [5.352, 3.238, 10.994], [3.577, 5.791, 7.433], [4.513, 0.107, 14.085], [9.646, 9.429, 8.366], [1.666, 3.479, 5.506], [9.059, 7.806, 10.364], [0.365, 2.667, 7.604], [0.225, 3.977, 12.214], [3.157, 5.455, 11.54], [6.63, 6.561, 7.236], [2.725, 1.775, 7.128], [2.504, 6.864, 6.834], [7.392, 6.573, 8.681], [1.455, 3.005, 11.798], [1.142, 1.402, 11.636], [9.299, 9.389, 15.904], [6.426, 0.661, 8.809], [5.63, 0.152, 10.085], [9.166, 4.0, 11.69], [10.016, 9.482, 6.798], [9.395, 3.806, 5.734], [9.344, 3.008, 10.388], [8.539, 5.355, 11.0], [5.054, 1.506, 14.701], [0.58, 0.2, 6.615], [4.486, 1.939, 11.39], [1.262, 1.297, 7.618], [8.175, 3.65, 8.047], [7.003, 2.709, 5.807], [6.822, 3.079, 10.414], [4.565, 3.984, 9.825], [0.353, 3.848, 6.458], [1.536, 0.612, 9.046], [5.041, 6.431, 7.525], [3.09, 10.238, 10.91], [3.737, 4.37, 6.687], [5.145, 8.235, 16.013], [5.783, 1.675, 6.116], [3.136, 2.977, 6.122], [8.37, 3.404, 12.958], [4.432, 2.27, 5.389], [2.944, 10.407, 14.005], [7.929, 3.869, 6.46], [3.11, 4.609, 10.148], [1.565, 0.193, 10.597], [6.676, 9.743, 8.074], [6.801, 7.912, 6.331], [5.627, 1.62, 7.751], [6.175, 0.134, 5.675], [3.707, 7.509, 16.065], [0.434, 5.36, 7.074], [0.163, 8.031, 6.381], [10.248, 8.517, 9.57], [0.568, 9.411, 10.671], [5.194, 4.092, 12.381], [5.235, 9.416, 14.951], [0.928, 6.899, 7.287], [2.892, 5.455, 8.865], [7.207, 5.324, 6.349], [4.545, 0.338, 11.237], [3.657, 4.592, 12.853], [2.002, 3.451, 10.331], [3.892, 5.528, 14.108], [10.388, 2.24, 18.14], [1.66, -0.206, 21.451], [10.404, 7.9, 23.462], [6.974, 6.194, 19.763], [6.985, 7.428, 18.004], [3.408, 1.211, 21.935], [1.739, 8.72, 17.809], [8.523, 1.08, 17.951], [6.909, -0.159, 23.406], [10.409, 0.953, 19.745], [10.406, 6.46, 21.938], [1.65, 6.211, 17.811], [5.16, 3.552, 17.678], [8.698, 4.894, 19.306], [5.156, 7.574, 21.648], [3.498, 8.95, 19.551], [1.675, 10.073, 19.298], [8.544, 9.01, 17.387], [5.157, 9.047, 23.036], [8.668, 5.046, 21.452], [3.407, -0.158, 23.408], [8.654, 7.572, 21.65], [3.385, 2.256, 18.178], [3.42, 0.969, 19.777], [8.644, 3.508, 17.751], [6.903, 7.9, 23.464], [5.156, 2.326, 21.644], [6.908, 5.09, 23.407], [5.157, 3.797, 23.035], [1.627, 4.817, 19.31], [6.935, 8.935, 19.427], [10.41, 5.091, 23.412], [3.407, 5.092, 23.409], [3.408, 7.902, 23.462], [8.668, -0.206, 21.452], [1.659, 5.044, 21.452], [10.409, -0.16, 23.409], [10.529, 7.501, 17.928], [10.397, 3.642, 19.579], [8.657, 2.323, 21.649], [3.342, 6.168, 19.792], [10.376, 8.156, 15.938], [1.637, 3.421, 17.746], [1.656, 7.572, 21.651], [8.297, 9.474, 14.662], [3.336, 7.46, 18.132], [3.405, 6.462, 21.937], [6.904, 6.461, 21.938], [1.657, 9.047, 23.037], [5.169, 6.326, 18.034], [8.725, 6.368, 17.848], [1.712, 0.978, 17.86], [5.162, -0.202, 21.451], [10.409, 2.65, 23.459], [8.657, 9.046, 23.037], [6.905, 2.651, 23.461], [1.66, 2.323, 21.648], [1.659, 3.796, 23.036], [8.625, 10.111, 19.307], [3.409, 2.65, 23.461], [5.184, 8.854, 17.575], [5.152, 4.865, 19.369], [6.906, 1.213, 21.936], [10.439, 6.179, 19.751], [6.891, 3.705, 19.639], [8.66, 3.796, 23.036], [5.181, 10.111, 19.304], [6.862, 0.975, 19.823], [6.896, 2.33, 18.241], [10.408, 1.21, 21.935], [5.158, 5.047, 21.45], [5.175, 1.061, 17.87], [7.006, 0.624, 15.636], [4.691, 4.68, 15.872], [1.284, 0.474, 15.001], [9.254, 1.815, 14.292], [6.591, 2.692, 13.862], [1.937, 8.285, 14.856], [10.313, 8.938, 19.37], [6.481, 7.346, 16.008], [5.434, 6.757, 12.944], [9.975, 0.424, 16.002], [3.42, 3.664, 19.575], [7.605, 8.431, 12.938]]}, "run_times": ["melt and quench of 2 cells with the learned potential PET-MAD, 64 runs (156 atoms): 2,082 to 5,046 s each on 4 vCPUs (AMD EPYC, Intel Xeon).", "r²SCAN relaxation, 124 runs (156 atoms): 103 to 966 s each on 16 vCPUs (AMD EPYC, Intel Xeon).", "HSE06 single point, 4 runs (156 atoms): 426 to 676 s each on 16 vCPUs (AMD EPYC, Intel Xeon)."]}